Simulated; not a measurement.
{"formula": "Ca2RhAg", "space_group": "P4/mmm", "property": "relaxed structure and formation energy", "method": {"name": "r²SCAN", "program": "dft", "known_error": "On alloys and other crystals with few anions or none in our tests, it missed measured formation enthalpies by 0.05 eV per atom and volumes by 1.5% on average. Its competing phases and elements may have used any of our builds. Put on one zero, their energies agreed within 0.13 meV per atom in nine of ten, but about one magnetic run in fifty ended in another state."}, "notes": ["A learned potential took the relaxation's first steps, and DFT finished it. No distortion of lower symmetry was looked for, except any that an order of spins or orbitals brings, so the crystal may be unstable against one.", "The hull is built from a list of measured and predicted phases of these elements, in the same method. Most of those were relaxed by a learned potential and then loosely by DFT, which in a few left the potential's cell as it was.", "In our tests the cohesive energies of 22 transition metals missed by 0.4 eV per atom on average, and a compound carries its elements' errors in proportion.", "The states at the Fermi level are averaged over about 0.1 eV.", "The formation energy is relative to fcc Ca, fcc Rh and fcc Ag."], "caution": "Some of these results are doubtful; see the notes after them.", "values": {"formation_energy_eV_per_atom": -0.332, "energy_above_hull_meV_per_atom": 24, "cohesive_energy_eV_per_atom": 3.45, "band_gap_eV": 0.0, "states_at_fermi_level_per_eV_per_atom": 0.26, "unenhanced_sommerfeld_coefficient_mJ_per_K2_per_mol_of_atoms": 0.62, "density_g_per_cm3": 5.45, "volume_Å3_per_atom": 22.17, "magnetic_order": "none", "dimensions_of_bonding": 3, "is_polar": false, "nearest_neighbours_Å": {"Ca–Rh": 2.95, "Ca–Ag": 3.19}, "neighbours": {"Ca": "4 Rh at 2.95 Å, 4 Ag at 3.19 Å and 5 Ca (1 at 3.33 and 4 at 3.45 Å)", "Rh": "8 Ca at 2.95 Å and 4 Rh at 3.45 Å", "Ag": "8 Ca at 3.19 Å and 4 Ag at 3.45 Å"}, "shortest_distances_of_other_pairs_Å": {"Rh–Ag": 3.72}, "lowest_mixture_of_other_formulas": [{"formula": "CaAg", "space_group": "Pnma", "share_of_atoms": 0.417, "formation_energy_eV_per_atom": -0.308, "structure_is_by_analogy": true}, {"formula": "Ca5Rh2Ag", "space_group": "I4/mcm", "share_of_atoms": 0.333, "formation_energy_eV_per_atom": -0.346, "structure_is_by_analogy": true}, {"formula": "CaRh2", "space_group": "P6_3/mmc", "share_of_atoms": 0.25, "formation_energy_eV_per_atom": -0.448, "structure_is_by_analogy": true}], "energy_above_that_mixture_meV_per_atom": 24}, "structure": {"cell": {"a": 3.452, "c": 7.442}, "sites": [["Ca", "2g", 0, 0, 0.2237], ["Rh", "1c", 0.5, 0.5, 0], ["Ag", "1d", 0.5, 0.5, 0.5]], "relaxed_in": "r²SCAN", "before_relaxation": {"source": "a calculated one from the Alexandria database", "space_group": "P4/mmm", "cell": {"a": 3.473, "c": 7.52}, "sites": [["Ca", "2g", 0, 0, 0.224], ["Rh", "1c", 0.5, 0.5, 0], ["Ag", "1d", 0.5, 0.5, 0.5]]}}, "notes_on_the_results": {"notes": ["The CaAg in the mixture lies 2 meV per atom below a measured form, which is in space group Cmcm (COD 1509163).", "Learned potentials relaxed some other structures of this formula and put them higher, and DFT didn't calculate them, so one may still be lower. The nearest is in space group Fm-3m, and is estimated to lie about 30 meV per atom higher.", "The relaxed crystal is itself among the listed phases, one from Alexandria.", "No lower state came from starting with parallel or opposed spins.", "Its electrons could fill whole bands, but these overlap the next by at least 1.65 eV."]}, "run_times": {"relaxation_and_ground_state": ["The learned potential PET-MAD, first guess at the structure, which DFT may not use (4 atoms): 16 s on 4 vCPUs (AMD EPYC).", "r²SCAN single point, 11 runs: from 6 s (4 atoms, 100 k-points, spin-polarised) to 20 s (8 atoms, 192 k-points, spin-polarised, light settings) on 4 vCPUs (AMD EPYC), summing to 1.9 min.", "r²SCAN relaxation (4 atoms, 432 k-points, 5 steps): 11 s on 4 vCPUs (AMD EPYC).", "r²SCAN relaxation (4 atoms, 2,352 k-points, 5 steps): 12 s on 16 vCPUs (AMD EPYC).", "r²SCAN single point with band energies (4 atoms, 486 k-points, bands at 228 k-points): 16 s on 4 vCPUs (AMD EPYC).", "Together these used 14 vCPU-minutes."]}}